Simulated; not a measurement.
{"formula": "TiAuIn", "space_group": "P6_3/mmc", "property": "magnetic ground state among collinear orders", "method": {"name": "r²SCAN", "program": "dft", "known_error": "On metals with no moment on V to Ni or in an f shell in our tests, it told rightly whether a magnet has a net moment or is an antiferromagnet in 4 of 7, gave moments to 7 of 18 that have no magnetic order, and made weak magnets' moments several times too large. Its competing phases and elements may have used any of our builds. Put on one zero, their energies agreed within 0.13 meV per atom in nine of ten, but about one magnetic run in fifty ended in another state."}, "notes": ["The values leave out spin–orbit coupling."], "caution": "Some of these results are doubtful; see the notes after them.", "values": {"magnetic_order": "none", "kind_of_order_is_decided_in_this_method": true, "net_moment_μB_per_formula_unit": 0.0, "list_of_orders": [{"order": "no moments", "energy_meV_per_magnetic_atom": 0}, {"order": "spins opposed in all of the Ti–Ti pairs at 4.01 Å (0.3 μB on Ti)", "energy_meV_per_magnetic_atom": 0.2}]}, "structure": {"cell": {"a": 4.633, "c": 5.971}, "sites": [["Ti", "2c", "1/3", "2/3", 0.25], ["Au", "2d", "1/3", "2/3", 0.75], ["In", "2a", 0, 0, 0]], "relaxed_in": "r²SCAN", "starting_structure": "a calculated one from the Alexandria database"}, "ground_state": {"method": "r²SCAN", "program": "dft", "energy_above_hull_meV_per_atom": 83}, "notes_on_the_results": {"notes": ["By their coarse meshes of k-points, the list's energies can be several meV off.", "Another structure of this formula, one built by analogy with a form of ZrAuIn, in space group F-43m, lies 79 meV per atom below the crystal.", "This is the lowest state found from eight collinear starts. The list's distances and energies, per Ti, are from rougher runs with fewer k-points, on the structure relaxed from parallel spins."]}}